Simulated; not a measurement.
{"formula": "MnZrSnO6", "space_group": "P4_2nm", "property": "effective masses", "method": {"name": "r²SCAN+U without spin–orbit coupling or phonons, as the bare bands' conductivity masses, averaged over each edge's carriers at 300 K", "program": "The DFT code and BoltzTraP2 26.3.1", "known_error": "We have no test on magnets, whose masses depend strongly on the functional and the U."}, "notes": ["A carrier's mass is the harmonic mean over directions.", "The distance to the next band is the least at one k-point, among the states within 0.1 eV of the edge.", "The moments are held in their order, which a real crystal may have lost at 300 K. Another order, even of nearly the same energy, can halve or double a heavy mass.", "These masses can depend strongly on the U, and with the same U two codes differed by a quarter in one of our tests. Real carriers in such a crystal may hop as small polarons, which are left out.", "The remaining notes are on the crystal's structure and ground state.", "In our tests on oxides, the gap in r²SCAN with a U missed measured ones by 0.5 eV on average, and was about as often too wide as too narrow.", "r²SCAN+U can choose the wrong magnetic order, or give one to a crystal that really has none."], "caution": "Some of these results are doubtful; see the notes after them.", "values": {"electron_mass_mₑ": 1.1, "electron_masses_by_direction_mₑ": {"in the ab plane": 0.86, "along c": 3.2}, "electron_density_of_states_mass_mₑ": 1.2, "effective_density_of_conduction_states_at_300_K_per_cm3": 3.3e+19, "distance_to_the_next_conduction_band_of_its_spin_eV": 0.07, "hole_mass_mₑ": 1.9, "hole_masses_by_direction_mₑ": {"in the ab plane": 1.8, "along c": 2.0}, "hole_density_of_states_mass_mₑ": 1.8, "effective_density_of_valence_states_at_300_K_per_cm3": 6.2e+19, "distance_to_the_next_valence_band_of_its_spin_eV": 0.27}, "structure": {"cell": {"a": 4.69, "c": 9.326}, "sites": [["Mn", "2a", 0, 0, 0], ["Zr", "2a", 0, 0, 0.3327], ["Sn", "2a", 0, 0, 0.6655], ["O", "4c", 0.1855, 0.1855, 0.8429], ["O", "4c", 0.1898, 0.1898, 0.155], ["O", "4c", 0.2102, 0.2102, 0.5006]], "relaxed_in": "r²SCAN+U (U = 1.7 eV on Mn)", "starting_structure": "a calculated one from the Alexandria database"}, "ground_state": {"method": "r²SCAN+U", "program": "dft", "energy_above_hull_meV_per_atom": 84, "magnetic_order": "antiferromagnetic"}, "notes_on_the_results": {"notes": ["The gap of these bands, 1.59 eV, is well under HSE06's, 2.72, but HSE06 can overstate the gaps of such compounds, so either may be the nearer.", "The magnetic cell is twice as large as the crystal's primitive cell. That folds the bands, so the next band can be the same one, brought from another wavevector."]}, "run_times": {"this_property": ["r²SCAN+U single point with band energies, 5 runs (36 atoms, 100 k-points, spin-polarised): from 39 s (bands at 20 k-points) to 5.5 min (bands at 320 k-points) on 16 vCPUs (AMD EPYC), summing to 15 min.", "BoltzTraP2, band interpolation and Boltzmann transport (36 atoms, 10 bands, 205 irreducible k-points): 4 s on 4 vCPUs (Intel Xeon).", "Together these used 4.0 vCPU-hours."]}}